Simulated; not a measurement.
{"formula": "Sn2O3", "space_group": "C2/m", "property": "relaxed structure and formation energy", "method": {"name": "r²SCAN+rVV10", "program": "dft", "known_error": "On layered crystals in our tests, it missed measured formation enthalpies by 0.08 eV per atom and volumes by 1.9% on average. Its competing phases and elements may have used any of our builds. Put on one zero, their energies agreed within 0.13 meV per atom in nine of ten, but about one magnetic run in fifty ended in another state."}, "notes": ["A learned potential took the relaxation's first steps, and DFT finished it. No distortion of lower symmetry was looked for, except any that an order of spins or orbitals brings, so the crystal may be unstable against one.", "The values with spin–orbit coupling rest on a further run, with no atom moved. All the others leave it out.", "The hull is built from a list of measured and predicted phases of these elements, in the same method. Most of those were relaxed by a learned potential and then loosely by DFT, which in a few left the potential's cell as it was.", "A label such as Sn1 counts that element's sites, in the structure's order.", "The formation energy is relative to grey Sn and O₂ molecules.", "The gap in r²SCAN+rVV10 is typically 20 to 30% too narrow, by our tests."], "values": {"formation_energy_eV_per_atom": -1.636, "energy_above_hull_meV_per_atom": 122, "cohesive_energy_eV_per_atom": 4.73, "band_gap_eV": 1.51, "gap_is_direct": false, "least_direct_gap_eV": 2.17, "density_g_per_cm3": 6.06, "volume_Å3_per_atom": 15.65, "magnetic_order": "none", "formation_energy_with_spin_orbit_eV_per_atom": -1.627, "band_gap_with_spin_orbit_eV": 1.51, "least_direct_gap_with_spin_orbit_eV": 2.16, "dimensions_of_bonding": 2, "is_polar": false, "nearest_neighbours_Å": {"Sn–O": 2.04}, "neighbours": {"Sn1": "3 O (2 at 2.11 and 1 at 2.12 Å) [SnO₃ trigonal pyramid]", "Sn2": "6 O at 2.04 to 2.11 Å [SnO₆ octahedron, angles 79 to 101°]", "O1": "3 Sn (2 at 2.07 and 1 at 2.12 Å)", "O2": "3 Sn (2 at 2.10 and 1 at 2.11 Å)", "O3": "3 Sn (1 at 2.04 and 2 at 2.11 Å)"}, "shortest_distances_of_other_pairs_Å": {"Sn–Sn": 3.21}, "lowest_mixture_of_other_formulas": [{"formula": "SnO2", "space_group": "P4_2/mnm", "share_of_atoms": 0.9, "formation_energy_eV_per_atom": -1.953, "structure_is_from": "the Materials Project"}, {"formula": "Sn", "share_of_atoms": 0.1}], "energy_above_that_mixture_meV_per_atom": 122}, "structure": {"cell": {"a": 14.534, "b": 3.213, "c": 7.874, "beta": 121.63}, "sites": [["Sn", "4i", 0.1198, 0, 0.359], ["Sn", "4i", 0.3504, 0, 0.1784], ["O", "4i", 0.1342, 0, 0.6418], ["O", "4i", 0.1802, 0, 0.0165], ["O", "4i", 0.4898, 0, 0.7292]], "relaxed_in": "r²SCAN+rVV10", "before_relaxation": {"source": "a calculated one from the Alexandria database", "space_group": "C2/m", "cell": {"a": 15.031, "b": 3.268, "c": 8.186, "beta": 122.31}, "sites": [["Sn", "4i", 0.1167, 0, 0.3675], ["Sn", "4i", 0.3494, 0, 0.1756], ["O", "4i", 0.1356, 0, 0.648], ["O", "4i", 0.1809, 0, 0.0155], ["O", "4i", 0.4915, 0, 0.7258]]}}, "notes_on_the_results": {"notes": ["Through its 3 O, Sn1 shares corners with 6 Sn (Sn–O–Sn 99 to 130°). Through its 6 O, Sn2 shares edges with 4 Sn, and corners with 4 Sn (Sn–O–Sn 129 to 130°).", "The strongest bonds, judged by their lengths, form layers, and the shortest contact between those is Sn–O at 3.24 Å.", "Another structure of this formula, one from OQMD in space group R-3, lies 37 meV per atom below the crystal. That structure has a formation energy of −1.673 eV per atom and 16.8 Å³ per atom, and is listed with 10 atoms in its primitive cell. On its own mesh of k-points, that structure's gap is 2.7 eV in r²SCAN+rVV10.", "No moments survive from a start with parallel spins.", "The band gap is indirect, from a point near k = (0.98, 0.4, −0.5) to a point near k = (0.68, 0, −0.46). The least direct gap lies at a point near k = (0, 0.4, 0.5). Here k is in the reciprocal axes of the conventional cell."]}, "run_times": {"relaxation_and_ground_state": ["The learned potential PET-MAD, first guess at the structure, which DFT may not use (10 atoms): 15 s on 4 vCPUs (AMD EPYC).", "r²SCAN+rVV10 single point, 2 runs (10 atoms): 6 s (40 k-points) and 13 s (60 k-points, spin-polarised) on 4 vCPUs (AMD EPYC).", "r²SCAN+rVV10 relaxation, 2 runs (10 atoms): 8 s (225 k-points, 2 steps) and 10 s (60 k-points, 10 steps) on 16 vCPUs (AMD EPYC).", "r²SCAN+rVV10 single point with band energies (10 atoms, 81 k-points, bands at 132 k-points): 10 s on 16 vCPUs (AMD EPYC).", "r²SCAN+rVV10 single point with band energies, 2 runs (10 atoms, 81 k-points): 8 s (bands at 15 k-points) and 10 s (bands at 34 k-points) on 4 vCPUs (AMD EPYC).", "r²SCAN+rVV10+SOC single point with band energies (10 atoms, 40 k-points, bands at 15 k-points): 9 s on 16 vCPUs (AMD EPYC).", "Together these used 13 vCPU-minutes."]}}